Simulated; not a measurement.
{"formula": "CoCu14Ga", "space_group": "Amm2", "property": "relaxed structure and formation energy", "method": {"name": "r²SCAN", "program": "dft", "known_error": "On magnetic metals in our tests, it missed measured formation enthalpies by 0.08 eV per atom and volumes by 2% on average. Its competing phases and elements may have used any of our builds. Put on one zero, their energies agreed within 0.13 meV per atom in nine of ten, but about one magnetic run in fifty ended in another state."}, "notes": ["A learned potential took the relaxation's first steps, and DFT finished it. No distortion of lower symmetry was looked for, except any that an order of spins or orbitals brings, so the crystal may be unstable against one.", "The hull is built from a list of measured and predicted phases of these elements, in the same method. Most of those were relaxed by a learned potential and then loosely by DFT, which in a few left the potential's cell as it was.", "In our tests the cohesive energies of 22 transition metals missed by 0.4 eV per atom on average, and a compound carries its elements' errors in proportion.", "The states at the Fermi level are averaged over about 0.1 eV.", "A label such as Cu1 counts that element's sites, in the structure's order.", "The formation energy is relative to ferromagnetic fcc Co (lower in r²SCAN than its usual form), fcc Cu and α-Ga.", "Our list of phases has no other structure of this formula, so none was compared.", "r²SCAN puts the magnetic metals Cr, Fe and Co too low in energy beside many of their compounds, so one that has been made can seem unstable, most of all where that element is among its competing phases. In our tests, the formation energies of CoSb, Co₂P, Zr₂Co, HfCo₂, FeGe, FeSi and Cr₃Si lay about 0.1 to 0.2 eV per atom above measured ones, but those of Pt's alloys with Cr or Fe (CrPt₃, FePt, FePt₃ and Fe₃Pt) lay about as far below.", "r²SCAN can give a metal moments that are too large, or that the real one lacks, and can choose the wrong order."], "values": {"formation_energy_eV_per_atom": 0.007, "energy_above_hull_meV_per_atom": 35, "cohesive_energy_eV_per_atom": 3.87, "band_gap_eV": 0.0, "states_at_fermi_level_per_eV_per_atom": 0.32, "unenhanced_sommerfeld_coefficient_mJ_per_K2_per_mol_of_atoms": 0.75, "density_g_per_cm3": 9.13, "volume_Å3_per_atom": 11.58, "magnetic_order": "antiferromagnetic", "kind_of_order_is_decided_in_this_method": true, "net_moment_μB_per_formula_unit": 0.0, "dimensions_of_bonding": 3, "is_polar": true, "nearest_neighbours_Å": {"Cu–Cu": 2.51, "Co–Cu": 2.52, "Co–Ga": 2.53}, "neighbours": {"Co": "10 Cu at 2.52 to 2.58 Å and 2 Ga at 2.53 Å [anticuboctahedron]", "Cu1, Cu2 and Cu6": "12 Cu at 2.51 to 2.55 Å [anticuboctahedron]", "Cu3": "11 Cu (7 at 2.53, 2 at 2.54 and 2 at 2.55 Å) and 1 Co at 2.58 Å [cuboctahedron]", "Cu4": "11 Cu at 2.52 to 2.55 Å and 1 Ga at 2.57 Å [cuboctahedron]", "Cu5": "8 Cu at 2.52 to 2.57 Å, 2 Co at 2.52 and 2.55 Å and 2 Ga at 2.54 Å [anticuboctahedron]", "Cu7": "10 Cu at 2.51 to 2.57 Å, 1 Co at 2.54 Å and 1 Ga at 2.56 Å [cuboctahedron]", "Ga": "2 Co at 2.53 Å and 10 Cu (4 at 2.54, 4 at 2.56 and 2 at 2.57 Å) [anticuboctahedron]"}, "lowest_mixture_of_other_formulas": [{"formula": "Cu", "share_of_atoms": 0.562}, {"formula": "Cu5Ga", "space_group": "P-62m", "share_of_atoms": 0.375, "formation_energy_eV_per_atom": -0.075, "structure_is_by_analogy": true}, {"formula": "Co", "share_of_atoms": 0.062}], "energy_above_that_mixture_meV_per_atom": 35}, "structure": {"cell": {"a": 8.341, "b": 5.051, "c": 8.797}, "sites": [["Co", "2a", 0, 0, 0], ["Cu", "2b", 0.5, 0, 0.1637], ["Cu", "2b", 0.5, 0, 0.6625], ["Cu", "4c", 0.2524, 0, 0.8295], ["Cu", "4c", 0.251, 0, 0.3285], ["Cu", "4d", 0, 0.2508, 0.2482], ["Cu", "4e", 0.5, 0.2488, 0.4136], ["Cu", "8f", 0.2518, 0.248, 0.0796], ["Ga", "2a", 0, 0, 0.4979]], "relaxed_in": "r²SCAN", "before_relaxation": {"source": "a calculated one from the Alexandria database", "space_group": "Amm2", "cell": {"a": 8.421, "b": 5.087, "c": 8.965}, "sites": [["Co", "2a", 0, 0, 0], ["Cu", "2b", 0.5, 0, 0.1722], ["Cu", "2b", 0.5, 0, 0.6715], ["Cu", "4c", 0.2501, 0, 0.8369], ["Cu", "4c", 0.2509, 0, 0.3353], ["Cu", "4d", 0, 0.25, 0.2502], ["Cu", "4e", 0.5, 0.2492, 0.4219], ["Cu", "8f", 0.2509, 0.2475, 0.0863], ["Ga", "2a", 0, 0, 0.5008]]}}, "notes_on_the_results": {"notes": ["The relaxed crystal is itself among the listed phases, one from Alexandria."]}, "run_times": {"relaxation_and_ground_state": ["The learned potential PET-OMat, first guess at the structure, which DFT may not use (16 atoms): 8 s on 4 vCPUs (AMD EPYC).", "r²SCAN single point, 2 runs (16 atoms): 60 s (180 k-points, light settings) and 81 s (48 k-points, spin-polarised) on 4 vCPUs (Intel Xeon).", "r²SCAN single point, 10 runs (spin-polarised): from 28 s (16 atoms, 180 k-points, light settings) to 10 min (32 atoms, 648 k-points) on 16 vCPUs (Intel Xeon), summing to 27 min.", "r²SCAN relaxation, 4 runs (spin-polarised): from 73 s (16 atoms, 240 k-points, 5 steps) to 12 min (32 atoms, 648 k-points, 5 steps) on 16 vCPUs (Intel Xeon), summing to 21 min.", "r²SCAN single point with band energies (32 atoms, 648 k-points, bands at 138 k-points, spin-polarised): 12 min on 16 vCPUs (Intel Xeon).", "Together these used 16 vCPU-hours."]}}